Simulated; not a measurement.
{"formula": "CsHgF3", "space_group": "Pm-3m", "property": "electric field gradients and quadrupole couplings", "method": {"name": "r²SCAN", "program": "dft", "known_error": "In our tests on 74 crystals, 83 quadrupole couplings of various elements lay typically 10% from the measured ones, and within 25% four times in five, though small ones can be far off."}, "notes": ["The gradients are for atoms at rest. Vzz is the tensor's principal value of largest size.", "Spin–orbit coupling is left out, which can move the gradients at and beside Hg. In our tests it moved some heavy elements' by next to nothing, and Bi's in Bi₂Se₃ by over half.", "The remaining notes are on the crystal's structure and ground state.", "The gap of a halide in r²SCAN is typically 25 to 35% too narrow, by our tests.", "With spin–orbit coupling a gap in r²SCAN is usually too narrow, so it needn't be nearer the real one than the gap without."], "values": {"sites": {"Cs": {"Vzz_1e21_V_per_m2": 0.0}, "Hg": {"Vzz_1e21_V_per_m2": 0.0}, "F": {"Vzz_1e21_V_per_m2": 12.0, "asymmetry": 0.0, "Vzz_axis": "along ⟨100⟩ (towards a neighbouring Hg)"}}}, "structure": {"cell": {"a": 4.586}, "sites": [["Cs", "1a", 0, 0, 0], ["Hg", "1b", 0.5, 0.5, 0.5], ["F", "3c", 0, 0.5, 0.5]], "relaxed_in": "r²SCAN", "starting_structure": "a measured one from the Crystallography Open Database"}, "ground_state": {"method": "r²SCAN", "program": "dft", "energy_above_hull_meV_per_atom": 0, "magnetic_order": "none"}, "notes_on_the_results": {"notes": ["Among the atoms of F, Vzz lies along 3 different directions.", "By Löwdin's projections, F's p orbital along the axis of Vzz holds 1.80 electrons, and the two across it 1.93 each on average. These counts move charge from anions to cations, so they compare only between sites with like neighbours, and to about 0.03 electron. In our tests an imbalance of under 0.2 electron followed the gradient poorly."]}, "run_times": {"this_property": ["r²SCAN single point with electric field gradients (5 atoms, 500 k-points): 3 s on 4 vCPUs (AMD EPYC).", "r²SCAN single point (5 atoms, 500 k-points): 4 s on 4 vCPUs (AMD EPYC).", "Together these used 28 vCPU-seconds."]}}